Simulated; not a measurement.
{"formula": "Sr3MgIrO6", "space_group": "R-3c", "property": "magnetic ordering temperature, exchange couplings and magnons", "method": {"name": "r²SCAN fit to collinear orders' energies, with a classical Monte Carlo", "program": "The DFT code and UppASD 6.0.2", "known_error": "On insulators in our tests, it came within a quarter of the measured ordering temperature for 8 of 17, and was mostly too high."}, "notes": ["These values belong to the calculated collinear order, which may well not be the real one, and another order would have others.", "The couplings are from the energies of collinear orders, with the relaxed crystal held. 11 runs were made, in cells of up to 44 atoms. The k-meshes have 64 to 128 points.", "The Curie–Weiss temperature is much rougher than an ordering temperature, and can have the wrong sign where couplings compete.", "With the same couplings, quantum spins S would have mean-field and Curie–Weiss temperatures (S + 1)/S times as large as these classical ones.", "The values leave out spin–orbit coupling.", "The remaining notes are on the crystal's structure and ground state.", "The ground state's two gaps alone don't show whether spin–orbit coupling has inverted the bands.", "The magnetic orders were compared without spin–orbit coupling, which is strong on Ir, and can change which is lowest.", "r²SCAN can choose the wrong magnetic order, or give one to a crystal that really has none."], "caution": "Some of these results are doubtful; see the notes after them.", "structure": {"cell": {"a": 9.643, "c": 11.097}, "sites": [["Sr", "18e", 0.3649, 0, 0.25], ["Mg", "6a", 0, 0, 0.25], ["Ir", "6b", 0, 0, 0], ["O", "36f", 0.0205, 0.1718, 0.3847]], "relaxed_in": "r²SCAN", "starting_structure": "a calculated one from the Materials Project"}, "values": {"curie_temperature_K": null}, "ground_state": {"method": "r²SCAN", "program": "dft", "energy_above_hull_meV_per_atom": 0, "magnetic_order": "ferromagnetic", "kind_of_order_is_decided_in_this_method": false}, "notes_on_the_results": {"notes": ["The fit is too poor for any of the figures below to be given as a value. Such a misfit comes from couplings of more than two spins, from orbitals that are filled differently in different orders, or from longer couplings than could be fitted.", "They are fitted to E = −Σ J e·e over pairs of unit vectors, so a positive J favours parallel spins. There are 4 couplings, out to 9.3 Å, which take in those of longer bonds. Of the couplings, 3 are too small to tell from none, and taken as none. The fit misses the energies by 9.0 meV per spin, where those energies span 70 meV per spin. The spins are Ir 1.0 μB, by the orders' net moments. In this method it is a metal, whose couplings can reach much further than these cells show, so the fit is rougher than an insulator's.", "The chief couplings in meV, each with the first atom's number of such neighbours: Ir–Ir +27.2 (2 at 5.55 Å).", "All of one atom's couplings add up to: Ir +54.4 meV.", "In the model this order is stable against every small turn, so no spiral, canting or other order lies lower.", "In a classical Monte Carlo (UppASD) it orders at 5.6 K, against 211 K in mean field. Its couplings of over a twentieth of the strongest join the spins only into chains. The Monte Carlo's figure then rests on what little holds the order together, and on the shape of the sample that was simulated, so it isn't given as a value. Whether and where the real crystal orders would also depend on quantum fluctuations and on the anisotropy, which is left out. The Curie–Weiss temperature is +211 K.", "Magnons, by UppASD's linear spin-wave theory without anisotropy: their band is 218 meV wide, and some spins twist almost freely, at least in one direction, so no stiffness is given for the long waves. The higher magnons would be broadened by the electrons' spin flips.", "The remaining notes are on the crystal's structure and ground state.", "The magnetic order is undecided, since the lowest states are too close to rank with confidence.", "A distortion to a lower symmetry strains the crystal by up to 1.1% and shifts atoms by up to 0.05 Å, which is averaged out in the structure that is given.", "Without a U, the gap in r²SCAN of a compound with moments on an open d shell can be several times too narrow."]}, "run_times": {"this_property": ["r²SCAN single point, 10 runs (spin-polarised): from 21 s (22 atoms, 128 k-points) to 10 min (44 atoms, 72 k-points) on 16 vCPUs, summing to 23 min.", "r²SCAN single point, 3 runs (44 atoms, 72 k-points, spin-polarised): 7.5 to 17 min each on 32 vCPUs, summing to 34 min.", "r²SCAN single point, with its SCF unconverged (44 atoms, 72 k-points, spin-polarised): 4.1 min on 16 vCPUs (AMD EPYC).", "UppASD, classical Heisenberg Monte Carlo temperature scan with the model's ground state and spin waves (4 spins and 4 couplings per cell, supercells of some thousands of spins): 16 s on 16 vCPUs (Intel Xeon).", "Together these used 25 vCPU-hours."]}}